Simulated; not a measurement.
{"formula": "Pd8Te", "space_group": "I4/mmm", "property": "optical response and colour of a metal", "method": {"name": "r²SCAN", "program": "dft", "known_error": "In our tests on 21 metals, its reflectance near 633 nm missed the measured one by 4 percentage points in the median, but by 19 to 28 in copper, TiN and AuAl₂, and in an earlier test by 38 in VN."}, "notes": ["The spectrum is that of independent particles, without local fields or spin–orbit coupling. The free electrons' damping isn't calculated, but taken as 0.1 eV. The transitions between bands are smeared by 0.1 eV, and their lifetimes, which would smooth peaks and dips, are left out.", "A reflectance is a flat surface's at normal incidence, and the colour is that of its mirror reflection in daylight. They and ε are means over polarisations. The film is free-standing and has that mean ε, and the sunlight is AM1.5G. The sphere is far smaller than the wavelength, and a value for a range is a mean over photon energy.", "The lowest plasmon is taken as the first energy at which ε₁ rises through zero with an ε₂ under 2, or under 5 if that zero is sharp."], "values": {"unscreened_plasma_energy_of_free_electrons_eV": 4.37, "least_unscreened_plasma_energy_over_polarisations_eV": 4.23, "polarisation_of_plasmon_and_onset": "none, as they are those of the mean ε", "lowest_plasmon_eV": null, "interband_onset_eV": null, "reflectance_percent": {"450 nm": 59, "550 nm": 67, "633 nm": 70, "650 nm": 71}, "permittivity_at_633_nm": {"ε1": -15, "ε2": 19}, "interband_ε2": {"0.5 eV": 112, "0.75 eV": 92, "1 eV": 62, "1.25 eV": 44, "1.5 eV": 31, "2 eV": 18, "3 eV": 9.7, "5 eV": 5.6}, "plasmonic_quality_−ε1/ε2_at_633_nm": 0.77, "colour_CIELAB": {"L*": 86, "a*": 0, "b*": 6, "C*": 6}, "sunlight_absorbed_by_an_opaque_piece_percent": 29, "daylight_through_a_10_nm_film_percent": 24, "width_of_hyperbolic_range_eV": 0.0, "absorption_of_a_small_sphere_in_water_um2_per_um3": {"400 to 700 nm": 18, "700 to 1350 nm": 3.1}, "mean_interband_ε2_from_800_to_2500_nm": 65}, "structure": {"cell": {"a": 8.32, "c": 4.049}, "sites": [["Pd", "8h", 0.3314, 0.3314, 0], ["Pd", "8i", 0.3343, 0, 0], ["Te", "2a", 0, 0, 0]], "relaxed_in": "r²SCAN", "starting_structure": "a calculated one from the Alexandria database"}, "ground_state": {"method": "r²SCAN", "program": "dft", "energy_above_hull_meV_per_atom": 12, "magnetic_order": "none"}, "notes_on_the_results": {"notes": ["The free electrons' plasma energy is 4.37 eV (4.2 across c and 4.6 along c). The mean ε₁ first rises through zero at 6.53 eV, but with an ε₂ of 3.4 that is too damped to count as a plasmon. With such a loss a zero counts only if its width is under a fifth of its energy, and this one's width is 3.45 eV. The mean ε has no plasmon up to 24 eV.", "The mean ε₂ of the transitions between bands is already over 1 at 0.3 eV, the lowest energy that is looked at, so no onset is given.", "The absorption of a small sphere of it in water has no strong, clear peak between 0.5 and 5 eV, but rises to 87 μm² per μm³ by 5 eV. The sphere's plasmon needs ε₁ near −3.5 and a small ε₂.", "From 6.95 eV to 7.12 eV, ε₁ is negative for one polarisation and positive for another. But to count as hyperbolic it has to be larger in size than ε₂ in both, and no such range is 0.05 eV wide. Within that stretch it comes nearest at 7.04 eV, where ε is 0.48 + 3.9i across c and −0.09 + 3.7i along c."]}, "run_times": {"this_property": ["r²SCAN single point with independent-particle optics (9 atoms, 648 k-points, 83 empty bands): 38 min on 4 vCPUs (AMD EPYC)."]}}